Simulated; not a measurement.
{"title": "H₂O breaking the Si–O back bond of (*O)₃SiBr, on α-cristobalite SiO₂(101) with 4.9 single silanols per nm²", "sort": "cleavage of a back bond", "process": "chemical etching, by neutral molecules or atoms in a vacuum, with no ions, light or solvent", "equation": "(*O)₃SiBr + H₂O(g) → (*O)₂SiBr(OH) + *OH", "notation": "A star marks an atom that is bound to the rest of the solid, a dot a dangling bond, and (g) one molecule or atom in the gas.", "surface": "α-cristobalite SiO₂(101) with 4.9 single silanols per nm². On the reacting Si atom, Br took the place of OH.", "molecules": ["H₂O, water"], "series": [{"series": "A molecule breaks one of a surface atom's bonds (the proton's relay: none; the surface: α-cristobalite SiO₂(101) with 4.9 single silanols per nm²; the site: 1; the bond: to *O (a back bond); the atom's end groups: Br; the atom's bonds to the solid: 3)", "what_changes": "the etchant", "here": "H₂O"}, {"series": "A molecule breaks one of a surface atom's bonds (the etchant: H₂O; the proton's relay: none; the surface: α-cristobalite SiO₂(101) with 4.9 single silanols per nm²; the site: 1; the bond: to *O (a back bond); the atom's bonds to the solid: 3)", "what_changes": "the atom's end groups", "here": "Br"}, {"series": "A molecule breaks one of a surface atom's bonds (the etchant: H₂O; the proton's relay: none; the atom's end groups: Br; the atom's bonds to the solid: 3; the kind of bond: one to the solid)", "what_changes": "the surface and its site", "here": "α-cristobalite SiO₂(101) with 4.9 single silanols per nm²; site 1; (*O)₃SiBr; bond to *O (a back bond)"}], "method": {"slab": "The slab was cut from the bulk crystal, with two sheets of tetrahedra. Its lowest layers are held at the bulk's places, and their cut bonds are capped with H. Its top was annealed with the learned potential PET-MAD-S 1.6, and r²SCAN+rVV10 then chose among several forms. For this record DFT relaxed all but the 40 held atoms of the slab's 111 (Si₃₂H₁₅O₆₃Br), in a periodic cell of 12.86 by 12.86 Å at 99° (1.63 nm²) that is 22.5 Å high. The cell's sides and the held atoms' places were set beforehand, with our DFT code, another plane-wave PAW code.", "dft": "Plane-wave PAW DFT in VASP 6.6.1, with a cutoff of 500 eV, the Γ point alone, Gaussian smearing of 0.01 eV and a dipole correction. Each gas is one molecule in a box, at the same cutoff. The PAW datasets are VASP's Br_GW, H_GW, O_GW_new and Si, whose projectors are applied in real space on slabs. Structures were converged on r²SCAN+rVV10's own forces, to 0.03 eV/Å unless a doubt says otherwise, by our optimiser, in which a learned potential only chooses the next point. Each energy is then a single point from a fresh start, with its total moment held at a whole number. Where a closed shell on a slab had orbitals that polarise easily, or a narrow gap, a start with opposed moments was tried too, and a triplet if that won, if the gap was narrow or, in r²SCAN+rVV10, if one atom had filled and empty levels close together. A molecule with a small gap was tried at other total moments. Other methods began from r²SCAN+rVV10's moments, and on a slab kept an open shell's total. The lowest state is given, and that search can miss a lower one. The values in HSE06-D3(BJ), rev-vdW-DF2 and RPBE are such single points on r²SCAN+rVV10's structures, and not those methods' own minima or saddles. RPBE has no dispersion term, so can put a state that dispersion binds, as it does a large adsorbed molecule, far too high. Short launches in RPBE start each run, seed its spins, and print the charges of r²SCAN+rVV10's orbitals, which they then hold still. Their energies and forces, of which VASP can warn, aren't used. HSE06's exact exchange is on VASP's coarser grid (PRECFOCK = Fast), which by an estimate puts about 1% of such cases off by 0.02 to 0.05 eV, or over 10% of a small value.", "search": "Paths were searched with the potential PET-MAD (PET-MAD-S 1.6, learned from r²SCAN without spin), with D3(BJ) added. From 3 choices of reacting atoms it relaxed 178 poses with the bonds half made, tried to climb from 27 of them to saddles, and drove the bonds from 16 other starts, and found 39 paths, repeats included. 9 of the lowest paths were then tried in DFT. The record gives one that runs downhill from the gas if there is one, and otherwise the lowest, preferring those without side reactions. Each saddle has a negative curvature in DFT, and was followed down on both sides. A lower path, or another reaction altogether, may exist. Any barrier between the gas and the path's start wasn't searched for in DFT. Beside those counts, a second search from 35 new starts, with another learned potential, offered DFT two further paths. The path that is given came from it. The lowest product was also sought by a second search, from new starts.", "clusters": "A value “on a cluster” is the slab's in HSE06-D3(BJ), plus the named method's less HSE06-D3(BJ)'s on H7BrO4Si2, which is cut from each structure around the reacting atoms, with H on its 5 cut bonds. A gas is its own cluster. Those runs are PySCF's, all-electron and scalar-relativistic (X2C), with density fitting and no counterpoise correction. The functionals are in x2c-TZVPPall with added diffuse functions, and the VV10 and rVV10 terms are evaluated on densities that were converged without them. CCSD(T) is on restricted Hartree–Fock orbitals in x2c-TZVPPall, with a frozen core, and without the empty natural orbitals that MP2 and HSE06 hardly fill. MP2 adds those orbitals and the step to x2c-QZVPPall with diffuse functions, without extrapolating. Whatever the cluster leaves out, such as most of a molecule's binding by dispersion, stays the hybrid's. As a test of the cut, the change from r²SCAN+rVV10 to HSE06-D3(BJ) in the barrier differs by 0.03 eV between cluster and slab, or 2% of that value. In six steps of deposition, ωB97M-V's values on a cluster lay a mean 0.07 eV (6%) from its values on the whole slab in our DFT code, mostly binding more, and 0.19 eV (25%) for one adsorption.", "zero_point_terms": "They are harmonic, from the vibrations of 9 atoms at and around the reacting bonds, with all the others held. DFT's are from central differences of 0.03 Å, which soften the turning of an X–H, so that a free H₂'s or HF's reads up to about 200i cm⁻¹. "}, "known_errors": ["Where 17 saddles from the same search were set against experiments, mostly for small molecules on silicon and metals, r²SCAN+rVV10's energy from the gas was off by 0.38 eV on average (70% of their mean size), and too low in 16. Against seven measured activation energies of eliminations from silanes, halodisilanes and germanes in the gas, r²SCAN+rVV10 with zero-point terms was off by 0.18 eV on average (8%), and missed our mark on the changes between like reactions (0.28 eV off, or about 100% of their mean size). On those molecules ωB97M-V (7%) and CCSD(T) (5%) met our marks. The highest step of one atom's removal didn't predict the measured activation energies of eight whole etches of Si and SiO₂, and missed our mark. Three of those, all by halogens or their atoms, had a stage for which no path to a stable product was found, and the other five were off by 0.8 eV on average (about 80%). These checks, and any counts of repeated searches, are from calculations in our DFT code, another code. The quickest 26 of 28 steps that were searched afresh in both codes had the same sort of outcome, though in one a search found only a part of the path. Their r²SCAN+rVV10 barriers and other energies differed by a mean 0.018 eV (under 2%), and by at most 0.05 eV but for two reaction energies (0.13 and 0.28 eV), whose searches probably found different products. The other 2 weren't compared.", "In a random 44 steps with a whole barrier, a harder search from another seed moved that by a mean 0.04 eV (3%), and lowered no highest saddle by over 0.05 eV, but in two it found only a barrier 0.3 or 0.5 eV (5 or 48%) higher. Of eight with a partial or stray path, it lowered one by 1.05 eV (75% of those barriers' mean). Of 11 with no barrier, it gave a saddle in one. ", "Energies are electronic ones, extrapolated to no smearing, with no zero-point, thermal or entropy terms and no spin–orbit coupling. They hold for this slab and coverage, and the slab's size wasn't varied for this case."], "doubts": ["Some of these results are doubtful; see the notes after them."], "reacting_bonds": {"mechanism_searched": "The reacting Si atom gains OH, and the O atom from which it parts gains H.", "site_and_mechanism": "directly", "bonds_to_form": ["Si81–O112", "O85–H113"], "bonds_to_break": ["O112–H113", "Si81–O85"]}, "outcome": "Two saddles were found on the path.", "values": [{"quantity": "barrier", "definition": "The energy of saddle 1 less that of the adsorbed complex. It's the path's largest rise from a minimum to a later saddle. The path itself starts 0.13 eV above the latter, and no barrier between those two was calculated. Each method takes its own largest such value, among the sound states that it calculated, so in RPBE it's from the adsorbed complex to saddle 2.", "eV": {"r²SCAN+rVV10": 1.86, "CCSD(T) on a cluster": 2.06, "HSE06-D3(BJ)": 1.9, "rev-vdW-DF2": 1.78, "RPBE": 2.08, "ωB97M-V on a cluster": 1.95}, "agreement": "The slab's 3 methods with dispersion span 0.12 eV, or 6% of r²SCAN+rVV10's value.", "zero_point_term_to_add_eV": {"r²SCAN+rVV10": -0.08}}, {"quantity": "saddle's energy from the gas", "definition": "The energy of saddle 1 less that of the reactants apart. It's negative where the saddle lies below the gas's level. Each method takes its own largest such value, among the sound states that it calculated, so in RPBE it's from the reactants apart to saddle 2.", "eV": {"r²SCAN+rVV10": 1.21, "CCSD(T) on a cluster": 1.46, "HSE06-D3(BJ)": 1.3, "rev-vdW-DF2": 1.19, "RPBE": 1.78, "ωB97M-V on a cluster": 1.35}, "agreement": "The slab's 3 methods with dispersion agree on the sign, and span 0.11 eV, or 9% of r²SCAN+rVV10's value. RPBE, without dispersion, has the same sign as r²SCAN+rVV10.", "zero_point_term_to_add_eV": {"r²SCAN+rVV10": 0.01}}, {"quantity": "reverse barrier", "definition": "The energy of saddle 1 less that of the path's end. It's the largest such rise on the way back from the path's end. Each method takes its own largest such value, among the sound states that it calculated, so in RPBE it's from the path's end to saddle 2.", "eV": {"r²SCAN+rVV10": 0.28, "CCSD(T) on a cluster": 0.35, "HSE06-D3(BJ)": 0.27, "rev-vdW-DF2": 0.17, "RPBE": 0.03, "ωB97M-V on a cluster": 0.28}, "agreement": "The slab's 3 methods with dispersion span 0.11 eV, or 39% of r²SCAN+rVV10's value.", "zero_point_term_to_add_eV": {"r²SCAN+rVV10": -0.08}}, {"quantity": "adsorption energy"}, {"quantity": "reaction energy", "definition": "The energy of the path's end less that of the reactants apart. It's negative where the step releases energy. The product is the minimum in which this path ends, and may not be the lowest.", "eV": {"r²SCAN+rVV10": 0.93, "CCSD(T) on a cluster": 1.12, "HSE06-D3(BJ)": 1.03, "rev-vdW-DF2": 1.03, "RPBE": 1.75, "ωB97M-V on a cluster": 1.07}, "agreement": "The slab's 3 methods with dispersion agree on the sign, and span 0.10 eV, or 11% of r²SCAN+rVV10's value. RPBE, without dispersion, has the same sign as r²SCAN+rVV10.", "zero_point_term_to_add_eV": {"r²SCAN+rVV10": 0.09}}, {"quantity": "reaction energy to the lowest product found", "definition": "The same equation's energy, to the lowest product of a separate search over sites and conformers, which a learned potential proposed and DFT relaxed. No path to that product was calculated. This case's series take this value. Its route or site: directly. In it O57 is bonded to H113 and Si53; Si81 is bonded to O85, O78, O112 and Br111; O112 is bonded to H114 and Si81; H113 is bonded to O57.", "eV": {"r²SCAN+rVV10": -0.19, "HSE06-D3(BJ)": -0.07, "rev-vdW-DF2": -0.12, "RPBE": 0.28}, "agreement": "The slab's 3 methods with dispersion agree on the sign, and span 0.12 eV, or 63% of r²SCAN+rVV10's value. RPBE, without dispersion, has the opposite sign to r²SCAN+rVV10."}], "states": {"about": "All of these are r²SCAN+rVV10's, unless a key names another method. An atom's number is its place in the cell, and a bonded neighbour is any atom within about 1.3 times the sum of the covalent radii, which at a saddle can be a mere contact. Energies count from the surface before the step, with any arriving gas far away. An imaginary wavenumber is from DFT's curvature along a direction that the optimiser's model gave, so its size is roughly a lower limit. Stiff vibrations are the harmonic ones above 1300 cm⁻¹, of the atoms around the reacting bonds alone. A slab's gap and edges are those of the whole thin slab at its k-points, surface states and underside included, so they aren't the material's own. Where a molecule has no bound empty level, its LUMO is a state of its box. The dipole is the whole cell's, and is positive where its positive end is on top. Bader's charges are from VASP's smooth valence density, in basins that critic2 found, and in tests lay up to 0.23 e from those of our DFT code (about 6% of Si's, and 10% of H's). ", "in_order": [{"state": "the surface before the step", "is": "a minimum", "lengths_Å": {"Si81–O85": 1.61}, "bonded_neighbours_Å": {"Si81": "O85 1.61, O78 1.61, O57 1.61, Br111 2.21", "O85": "Si81 1.61, Si61 1.62"}, "bader_charges_e": {"Si81": 3.14, "O85": -1.62}, "gap_eV": {"r²SCAN+rVV10": 6.38, "HSE06-D3(BJ)": 7.19}, "band_edges_from_the_vacuum_eV": {"r²SCAN+rVV10": {"highest_filled": -7.97, "lowest_empty": -1.59}, "HSE06-D3(BJ)": {"highest_filled": -8.63, "lowest_empty": -1.44}}, "dipole_e_Å": -0.13, "angles_deg": {"Si81–O85–Si61": 141}}, {"state": "the arriving gas", "is": "a molecule of H₂O", "lengths_Å": {"O112–H113": 0.96}, "stiff_vibrations_per_cm": [1629, 3778, 3882], "bonded_neighbours_Å": {"O112": "H113 0.96, H114 0.96", "H113": "O112 0.96"}, "bader_charges_e": {"O112": -1.25, "H113": 0.62}, "homo_lumo_gap_eV": {"r²SCAN+rVV10": 7.19, "HSE06-D3(BJ)": 7.95}}, {"state": "the adsorbed complex", "is": "a minimum off the path, the lowest that was found with the gas whole, which may lie at another site", "energy_eV": -0.65, "lengths_Å": {"O112–H113": 0.96, "O112–H102": 1.76, "H114–O97": 2.0}, "stiff_vibrations_per_cm": [1645, 3614, 3814], "bonded_neighbours_Å": {"O97": "H101 0.97, Si73 1.63", "H102": "O98 0.99", "O112": "H113 0.96, H114 0.97", "H113": "O112 0.96", "H114": "O112 0.97"}, "bader_charges_e": {"O97": -1.48, "H102": 0.71, "O112": -1.33, "H113": 0.66, "H114": 0.69, "sum over the atoms from the gas": 0.02}, "gap_eV": {"r²SCAN+rVV10": 6.16, "HSE06-D3(BJ)": 6.95}, "dipole_e_Å": -0.14}, {"state": "the path's start", "is": "a minimum", "energy_eV": -0.52, "lengths_Å": {"Si81–O112": 3.94, "O85–H113": 3.76, "O112–H113": 0.96, "Si81–O85": 1.61}}, {"state": "saddle 1", "is": "a saddle", "energy_eV": 1.21, "lengths_Å": {"Si81–O112": 1.81, "O85–H113": 1.11, "O112–H113": 1.33, "Si81–O85": 1.81}, "angles_deg": {"H113–O112–Si81": 78, "O85–Si81–O112": 74, "O112–H113–O85": 126, "Si81–O85–H113": 83}, "imaginary_wavenumber_per_cm": 704, "stiff_vibrations_per_cm": [2114, 3792], "bonded_neighbours_Å": {"Si81": "O78 1.62, O57 1.66, O85 1.81, O112 1.81, Br111 2.32", "O85": "H113 1.11, Si61 1.65, Si81 1.81", "O112": "H114 0.96, Si81 1.81", "H113": "O85 1.11"}, "bader_charges_e": {"Si81": 3.13, "O85": -1.55, "O112": -1.39, "H113": 0.67, "sum over the atoms from the gas": -0.07}, "gap_eV": {"r²SCAN+rVV10": 5.64, "HSE06-D3(BJ)": 6.41}, "dipole_e_Å": 0.08}, {"state": "intermediate 1", "is": "a minimum", "energy_eV": 1.0, "lengths_Å": {"Si81–O112": 1.67, "O85–H113": 0.98, "O112–H113": 1.75, "Si81–O85": 1.98}}, {"state": "saddle 2", "is": "a saddle", "energy_eV": 1.04, "lengths_Å": {"Si81–O112": 1.65, "O85–H113": 0.97, "O112–H113": 1.78, "Si81–O85": 2.42}, "angles_deg": {"H113–O112–Si81": 96, "O85–Si81–O112": 66, "O112–H113–O85": 111, "Si81–O85–H113": 86}, "stiff_vibrations_per_cm": [3686, 3787], "bonded_neighbours_Å": {"Si81": "O57 1.62, O78 1.62, O112 1.65, Br111 2.30", "O85": "H113 0.97, Si61 1.62", "O112": "H114 0.96, Si81 1.65", "H113": "O85 0.97"}, "bader_charges_e": {"Si81": 3.12, "O85": -1.49, "O112": -1.45, "H113": 0.7, "sum over the atoms from the gas": -0.09}, "gap_eV": {"r²SCAN+rVV10": 5.88, "HSE06-D3(BJ)": 6.67}, "dipole_e_Å": 0.06}, {"state": "the path's end", "is": "a minimum", "energy_eV": 0.93, "lengths_Å": {"Si81–O112": 1.63, "O85–H113": 0.97, "O112–H113": 1.56, "Si81–O85": 3.46}, "stiff_vibrations_per_cm": [3474, 3835], "bonded_neighbours_Å": {"Si81": "O57 1.61, O78 1.61, O112 1.63, Br111 2.24", "O85": "H113 0.97, Si61 1.60", "O112": "H114 0.96, Si81 1.63", "H113": "O85 0.97"}, "bader_charges_e": {"Si81": 3.11, "O85": -1.52, "O112": -1.47, "H113": 0.71, "sum over the atoms from the gas": -0.07}, "gap_eV": {"r²SCAN+rVV10": 6.3, "HSE06-D3(BJ)": 7.18}, "dipole_e_Å": 0.18}]}, "structures": {"about": "Positions in Å of the reacting groups and the atoms that hold them, with the vacuum along +z. The minima and saddles are r²SCAN+rVV10's. The slab is periodic in its plane, so two bonded atoms may be printed a cell apart.", "saddle 1": "O57 5.42 11.36 11.77; Si61 7.51 14.11 11.79; O78 3.70 13.13 12.44; Si81 4.99 12.35 13.03; O85 6.46 13.38 12.84; Br111 4.43 10.60 14.45; O112 5.09 13.37 14.53; H113 6.18 13.74 13.86; H114 5.14 12.87 15.35", "saddle 2": "O57 5.38 11.25 11.86; Si61 7.46 14.27 11.77; O78 3.57 12.93 12.58; Si81 4.73 11.97 13.16; O85 6.23 13.82 12.71; Br111 3.80 10.28 14.41; O112 5.54 12.51 14.49; H113 6.35 13.87 13.67; H114 5.35 11.98 15.27", "the path's end": "O57 4.98 10.66 11.77; Si61 7.55 14.43 11.78; O78 3.56 12.67 12.51; Si81 4.53 11.51 13.06; O85 6.54 14.33 13.01; Br111 3.63 10.39 14.78; O112 5.84 12.06 13.86; H113 6.36 13.48 13.46; H114 5.96 11.73 14.75"}, "notes_on_the_results": {"doubts": ["Another proposed path, which might be lower, came to nothing in DFT. It reacted in another way first."]}, "run_times": ["search for the lowest product with the learned potential PET-MAD and D3(BJ) (114 atoms): 702 s on 16 vCPUs (Intel Xeon).", "search for the step's paths with the learned potential PET-MAD and D3(BJ) (114 atoms): 3,759 s on 16 vCPUs (AMD EPYC).", "starts for a second search with the learned potential PET-MAD and D3(BJ) (114 atoms): 381 s on 8 vCPUs (AMD EPYC).", "searches for saddles and their ends with a learned potential, and not DFT (114 atoms): 56 s on one shared H100.", "single points on a second search's paths with the learned potential PET-MAD and D3(BJ) (114 atoms): 166 s on 4 vCPUs (AMD EPYC).", "first guesses at the step's saddles with the learned potential PET-MAD and D3(BJ) (114 atoms): 294 s on 16 vCPUs (AMD EPYC).", "relaxations with a learned potential, and not DFT (114 atoms): 71 s on one shared H100.", "checks of the proposed structures with the learned potential PET-MAD and D3(BJ) (114 atoms): 23 s on 8 vCPUs (AMD EPYC).", "single points of a molecule or a capped cluster in HSE06-D3(BJ), ωB97M-V, r²SCAN+rVV10, in a triple-zeta basis, in PySCF, 6 runs (3 to 14 atoms): 12 to 139 s each on 8 vCPUs (AMD EPYC).", "CCSD(T) of a molecule or a capped cluster in a triple-zeta basis, with MP2 in a quadruple-zeta one, in PySCF, 5 runs (11 to 14 atoms): 180 to 336 s each on 16 vCPUs (AMD EPYC).", "CCSD(T) of a molecule or a capped cluster in a triple-zeta basis, with MP2 in a quadruple-zeta one, in PySCF (3 atoms): 6 s on 8 vCPUs (AMD EPYC)."]}